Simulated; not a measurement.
{"material": "Pm-3m Sr₃SnO(100) on Cmc2₁ WP₂(010)", "family": "joints between two conductors", "design": {"substrate": "WP2", "film": "Sr3SnO", "fit": 1}, "method": "One abrupt interface between two stoichiometric slabs in vacuum, at 0 K, with the film strained to the substrate. Indices are on the axes of each space group's standard setting. Each crystal was relaxed beforehand in r²SCAN+rVV10 in VASP. The learned potential PET-MAD ranked its faces and endings, and with D3 chose the arrangement, and but for magnetic metals and some other magnets set the film's thinning and inner displacements and each slab's far face, which DFT holds as they are. r²SCAN+rVV10 in our DFT code (PAW, 480 eV, dipole correction) relaxed up to 6 Å on each side of the interface, and the same atoms of each slab alone, for up to three pairs of endings. The values are those of the pair with the highest work of separation less the cost of its two cuts, which is the potential's less what the bare slabs gain in DFT.", "check_against_measurements": {"summary": "The works were compared with published values for 30 pairs. The 6 pairs of solid elements, whose values rest on estimated surface energies, were 0.27 J/m² off (root mean square), but the 24 of a metal on a carbide, nitride or boride, mostly measured as liquid drops and then raised by 28% (the median by which the solid metals' calculated surface energies exceed their liquids' measured surface tensions), were 1.3 J/m² too high on average, and their differences hardly beat predicting none (1.15 against 1.26 J/m²). The work functions of 41 faces, nearly all of elements, were 0.31 eV off, and 0.11 eV too low on average. Works between other compounds, and the distance, are unchecked. About a fifth of the library was added after this comparison: most of its magnets, ordered alloys and semimetals, every crystal of over 24 atoms, and those with Pr, Nd or a noble gas.", "properties": {"work of separation": {"bar": "missed, with an error in a change of 1.18 J/m², against a bar of 0.45 and 1.44 for predicting no change", "least_change_taken_as_resolved": "1.45 J/m²"}, "contact potential": {"bar": "missed, with an error in a change of 0.41 eV, against a bar of 0.30 and 0.82 for predicting no change", "least_change_taken_as_resolved": "0.45 eV"}}}, "warnings": ["Nothing tests how far the two crystals would react in time, or whether this interface could be grown. Other faces, endings or oxygen contents can give very different values."], "caution": "Some of these results are doubtful; see the notes after them.", "substrate": {"formula": "WP2", "space_group": "Cmc2_1", "lattice_lengths_A": [3.172, 11.144, 4.972], "face": "(010)", "cells_in_the_ending": 1, "outer_planes_before_relaxing": "P, WP at 1.3 Å", "on_the_relaxed_bare_face": "each element's outermost atom lies at a depth of 0.0 Å for P and 1.4 Å for W", "bare_work_function_eV": 5.06}, "film": {"formula": "Sr3SnO", "space_group": "Pm-3m", "lattice_lengths_A": [5.131, 5.131, 5.131], "face": "(100)", "cells_in_the_ending": 1, "outer_planes_before_relaxing": "Sr₂O, SrSn at 2.6 Å", "on_the_relaxed_bare_face": "each element's outermost atom lies at a depth of 0.0 Å for Sr, 0.3 Å for O and 2.7 Å for Sn", "note": "The lattice lengths are the unstrained crystal's, and the bare levels the strained film's.", "bare_work_function_eV": 2.96}, "fit": "3 cells of Sr₃SnO(100) on 5 of WP₂(010), with [010] along [001], in 78.8 Å² and 135 atoms; the film is strained by +3.0% and −3.1% in the plane and +0.2% along its normal", "values": {"work_of_separation_J_per_m2": 1.84, "shortest_distance_across_A": 2.89, "contact_potential_eV": -2.1}, "standard_errors": {}, "definitions": {"work_of_separation_J_per_m2": "The energy to part the interface into two relaxed slabs, with the film still strained.", "shortest_distance_across_A": "The shortest distance between an atom of the substrate and one of the film.", "contact_potential_eV": "The film's work function less the substrate's, on the bare faces that join."}, "search": ["the learned potential PET-MAD, with D3's dispersion, relaxed 32 placings of 2 pairs of endings, and has a work of separation of 1.98 J/m² for this one", "WP₂ ends, before relaxing and in one cell of its face, in P, WP at 1.3 Å", "Sr₃SnO ends, before relaxing and in one cell of its face, in Sr₂O, SrSn at 2.6 Å"], "other_endings": ["in the same DFT with Sr₃SnO ending in SrSn, Sr₂O at 2.6 Å, which ranks 0.42 J/m² behind: contact potential −1.72 eV and work of separation 1.41 J/m², with a bare work function of 3.33 eV for Sr₃SnO and Sn–P nearest across (its joined cell's furthest atom, of Sn, moved 0.38 Å)"], "bonding": "shortest distance across 2.89 Å (Sr–P, the film's atom first); contacts within 1.17 times their covalent radii and 0.7 Å of both atoms' shortest: Sr–P 16.5 per nm² at 2.89–3.46 Å, Sr–W 3.8 per nm² at 3.54–3.72 Å", "structure": {"cell_A": [[0.0, 4.972, 0.0], [-15.858, 0.0, 0.0], [0.0, 0.0, 44.8]], "symbols": "P W P P W P P W P P W P P W P P W P P W P P W P P W P P W P P W P P W P P W P P W P P W P P W P P W P P W P P W P P W P P W P P W P P W P P W P P W P P W P P W P P W P P W P P W P Sr Sn Sr Sr O Sr Sn Sr Sr O Sr Sn Sr Sr O Sr Sn Sr Sr O Sr Sn Sr Sr O Sr Sn Sr Sr O Sr Sn Sr Sr O Sr Sn Sr Sr O Sr Sn Sr Sr O", "substrate_atoms": 90, "positions_from_the_learned_potential_A": [[-11.1, 3.79, 6.77], [-12.68, 2.5, 8.18], [-11.1, 0.56, 8.14], [-11.1, 3.08, 9.91], [-9.51, 4.97, 10.08], [-11.1, 1.46, 11.31], [-9.51, 3.98, 12.4], [-11.1, 2.48, 13.6], [-9.51, 0.58, 13.87], [-9.51, 3.07, 15.42], [-11.1, 4.97, 15.68], [-9.51, 1.49, 16.88], [-11.12, 3.93, 17.97], [-12.7, 2.48, 19.22], [-11.13, 0.59, 19.35], [-11.09, 3.06, 21.11], [-9.51, 4.95, 21.05], [-11.03, 1.26, 22.44], [-7.93, 3.79, 6.77], [-9.51, 2.5, 8.18], [-7.93, 0.56, 8.14], [-7.92, 3.08, 9.91], [-6.34, 4.97, 10.08], [-7.93, 1.46, 11.31], [-6.34, 3.98, 12.4], [-7.93, 2.48, 13.6], [-6.34, 0.58, 13.87], [-6.34, 3.07, 15.42], [-7.93, 4.97, 15.68], [-6.34, 1.49, 16.88], [-7.93, 3.93, 17.96], [-9.52, 2.48, 19.19], [-7.91, 0.59, 19.35], [-7.94, 3.06, 21.12], [-6.35, 4.96, 21.12], [-8.0, 1.27, 22.45], [-4.75, 3.79, 6.77], [-6.34, 2.5, 8.18], [-4.75, 0.56, 8.14], [-4.75, 3.08, 9.91], [-3.17, 4.97, 10.08], [-4.76, 1.46, 11.31], [-3.17, 3.98, 12.4], [-4.76, 2.48, 13.6], [-3.17, 0.58, 13.87], [-3.17, 3.07, 15.42], [-4.76, 4.97, 15.68], [-3.17, 1.49, 16.88], [-4.76, 3.94, 17.96], [-6.34, 2.48, 19.21], [-4.78, 0.59, 19.36], [-4.76, 3.06, 21.14], [-3.18, 4.96, 21.08], [-4.73, 1.24, 22.5], [-1.58, 3.79, 6.77], [-3.17, 2.5, 8.18], [-1.58, 0.56, 8.14], [-1.58, 3.08, 9.91], [-15.85, 4.97, 10.08], [-1.58, 1.46, 11.31], [-0.0, 3.98, 12.4], [-1.59, 2.48, 13.6], [-0.0, 0.58, 13.87], [-0.0, 3.07, 15.42], [-1.59, 4.97, 15.68], [-0.0, 1.49, 16.88], [-1.58, 3.94, 17.97], [-3.18, 2.48, 19.2], [-1.58, 0.6, 19.36], [-1.59, 3.07, 21.12], [-15.85, 4.96, 21.11], [-1.62, 1.28, 22.41], [-14.27, 3.79, 6.77], [-15.85, 2.5, 8.18], [-14.27, 0.56, 8.14], [-14.27, 3.08, 9.91], [-12.68, 4.97, 10.08], [-14.27, 1.46, 11.31], [-12.69, 3.98, 12.4], [-14.27, 2.48, 13.6], [-12.69, 0.58, 13.87], [-12.69, 3.07, 15.42], [-14.27, 4.97, 15.68], [-12.69, 1.49, 16.88], [-14.27, 3.94, 17.97], [-15.85, 2.48, 19.22], [-14.26, 0.58, 19.38], [-14.28, 3.06, 21.16], [-12.69, 4.96, 21.14], [-14.29, 1.23, 22.54], [-6.68, 3.7, 38.03], [-9.32, 1.22, 37.67], [-6.68, 1.22, 35.3], [-9.32, 3.71, 35.26], [-6.67, 3.7, 35.31], [-6.67, 3.7, 32.68], [-9.31, 1.22, 32.68], [-6.67, 1.22, 30.1], [-9.31, 3.7, 30.1], [-6.67, 3.7, 30.1], [-6.61, 3.7, 27.42], [-9.36, 1.21, 27.38], [-6.55, 1.22, 24.99], [-9.8, 3.64, 24.32], [-6.22, 3.7, 25.1], [-1.39, 3.7, 38.03], [-4.03, 1.22, 37.67], [-1.39, 1.22, 35.3], [-4.03, 3.71, 35.26], [-1.39, 3.7, 35.31], [-1.38, 3.7, 32.68], [-4.03, 1.22, 32.68], [-1.38, 1.22, 30.1], [-4.03, 3.7, 30.1], [-1.38, 3.7, 30.1], [-1.42, 3.71, 27.57], [-3.99, 1.22, 27.58], [-1.37, 1.22, 25.31], [-3.91, 3.69, 24.43], [-1.34, 3.71, 25.15], [-11.96, 3.7, 38.03], [-14.6, 1.22, 37.67], [-11.96, 1.22, 35.3], [-14.6, 3.71, 35.26], [-11.96, 3.7, 35.31], [-11.96, 3.7, 32.68], [-14.6, 1.22, 32.68], [-11.96, 1.22, 30.1], [-14.6, 3.7, 30.1], [-11.96, 3.7, 30.1], [-11.99, 3.7, 27.47], [-14.64, 1.22, 27.58], [-12.34, 1.2, 25.06], [-14.8, 3.71, 24.45], [-12.16, 3.69, 25.05]], "relaxed_positions_A": [[-11.1, 3.79, 6.77], [-12.68, 2.5, 8.18], [-11.1, 0.56, 8.14], [-11.1, 3.08, 9.91], [-9.51, 4.97, 10.08], [-11.1, 1.46, 11.31], [-9.51, 3.98, 12.4], [-11.1, 2.48, 13.6], [-9.51, 0.58, 13.87], [-9.51, 3.07, 15.42], [-11.1, 4.97, 15.68], [-9.51, 1.49, 16.88], [-11.11, 3.93, 17.97], [-12.7, 2.47, 19.23], [-11.14, 0.58, 19.37], [-11.1, 3.02, 21.1], [-9.51, 4.92, 21.06], [-11.01, 1.25, 22.46], [-7.93, 3.79, 6.77], [-9.51, 2.5, 8.18], [-7.93, 0.56, 8.14], [-7.92, 3.08, 9.91], [-6.34, 4.97, 10.08], [-7.93, 1.46, 11.31], [-6.34, 3.98, 12.4], [-7.93, 2.48, 13.6], [-6.34, 0.58, 13.87], [-6.34, 3.07, 15.42], [-7.93, 4.97, 15.68], [-6.34, 1.49, 16.88], [-7.93, 3.93, 17.96], [-9.52, 2.46, 19.21], [-7.9, 0.57, 19.37], [-7.94, 3.02, 21.08], [-6.35, 4.96, 21.16], [-8.03, 1.27, 22.47], [-4.75, 3.79, 6.77], [-6.34, 2.5, 8.18], [-4.75, 0.56, 8.14], [-4.75, 3.08, 9.91], [-3.17, 4.97, 10.08], [-4.76, 1.46, 11.31], [-3.17, 3.98, 12.4], [-4.76, 2.48, 13.6], [-3.17, 0.58, 13.87], [-3.17, 3.07, 15.42], [-4.76, 4.97, 15.68], [-3.17, 1.49, 16.88], [-4.76, 3.93, 17.96], [-6.34, 2.46, 19.21], [-4.79, 0.56, 19.38], [-4.75, 3.02, 21.11], [-3.19, 4.93, 21.09], [-4.71, 1.24, 22.52], [-1.58, 3.79, 6.77], [-3.17, 2.5, 8.18], [-1.58, 0.56, 8.14], [-1.58, 3.08, 9.91], [-15.85, 4.97, 10.08], [-1.58, 1.46, 11.31], [0.0, 3.98, 12.4], [-1.59, 2.48, 13.6], [0.0, 0.58, 13.87], [0.0, 3.07, 15.42], [-1.59, 4.97, 15.68], [0.0, 1.49, 16.88], [-1.59, 3.94, 17.97], [-3.18, 2.46, 19.21], [-1.58, 0.58, 19.37], [-1.59, 3.02, 21.11], [-15.86, 4.93, 21.13], [-1.64, 1.26, 22.44], [-14.27, 3.79, 6.77], [-15.85, 2.5, 8.18], [-14.27, 0.56, 8.14], [-14.27, 3.08, 9.91], [-12.68, 4.97, 10.08], [-14.27, 1.46, 11.31], [-12.69, 3.98, 12.4], [-14.27, 2.48, 13.6], [-12.69, 0.58, 13.87], [-12.69, 3.07, 15.42], [-14.27, 4.97, 15.68], [-12.69, 1.49, 16.88], [-14.27, 3.94, 17.97], [-15.85, 2.47, 19.23], [-14.26, 0.56, 19.4], [-14.28, 3.03, 21.16], [-12.69, 4.95, 21.17], [-14.3, 1.21, 22.57], [-6.65, 3.68, 38.02], [-9.29, 1.2, 37.66], [-6.65, 1.19, 35.29], [-9.29, 3.68, 35.25], [-6.65, 3.68, 35.3], [-6.64, 3.68, 32.67], [-9.29, 1.19, 32.67], [-6.64, 1.19, 30.09], [-9.29, 3.68, 30.09], [-6.64, 3.68, 30.09], [-6.6, 3.69, 27.42], [-9.33, 1.19, 27.43], [-6.52, 1.2, 24.98], [-9.73, 3.61, 24.34], [-6.22, 3.69, 25.1], [-1.36, 3.68, 38.02], [-4.01, 1.2, 37.66], [-1.36, 1.19, 35.29], [-4.0, 3.68, 35.25], [-1.36, 3.68, 35.3], [-1.36, 3.68, 32.67], [-4.0, 1.19, 32.67], [-1.36, 1.19, 30.09], [-4.0, 3.68, 30.09], [-1.36, 3.68, 30.09], [-1.36, 3.68, 27.58], [-3.96, 1.2, 27.59], [-1.31, 1.19, 25.32], [-3.86, 3.66, 24.49], [-1.29, 3.68, 25.2], [-11.94, 3.68, 38.02], [-14.58, 1.2, 37.66], [-11.93, 1.19, 35.29], [-14.58, 3.68, 35.25], [-11.93, 3.68, 35.3], [-11.93, 3.68, 32.67], [-14.57, 1.19, 32.67], [-11.93, 1.19, 30.09], [-14.57, 3.68, 30.09], [-11.93, 3.68, 30.09], [-11.96, 3.67, 27.48], [-14.6, 1.19, 27.62], [-12.32, 1.17, 25.06], [-14.77, 3.67, 24.46], [-12.11, 3.66, 25.09]], "largest_force_eV_per_A": 0.039}, "notes_on_the_results": {"warnings": ["Sr₃SnO has few states at its Fermi level, which its faces, strain or doping can therefore move, and it's calculated without spin–orbit coupling.", "The crystals have begun to react or mix, and the values include that. These atoms have lost at least half of their shortest bonds to their own crystal, and are bonded to the other: 1 Sr of Sr₃SnO (from O to P)."]}, "run_times": ["structure search with the learned potential PET-MAD and D3 (135 atoms): 219 s on 16 vCPUs (Intel Xeon).", "r²SCAN+rVV10 relaxation of a slab in our DFT code, 2 runs (90 to 135 atoms): 236 to 627 s each on 16 vCPUs (Intel Xeon).", "r²SCAN+rVV10 single point of a slab in our DFT code (135 atoms): 487 s on 60 vCPUs (AMD EPYC).", "r²SCAN+rVV10 single point of a slab in our DFT code (90 atoms): 377 s on 16 vCPUs (Intel Xeon).", "r²SCAN+rVV10 relaxation of a slab in our DFT code, 3 runs (45 to 135 atoms): 224 to 5,755 s each on 16 vCPUs (Intel Xeon).", "r²SCAN+rVV10 single point of a slab in our DFT code, 2 runs (45 atoms): 523 to 587 s each on 16 vCPUs (Intel Xeon).", "r²SCAN+rVV10 single point of a slab in our DFT code (135 atoms): 2,355 s on 60 vCPUs (Intel Xeon)."]}